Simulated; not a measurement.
{"formula": "BiNi2ScO6", "space_group": "R3", "property": "electric field gradients and quadrupole couplings", "method": {"name": "r²SCAN+U (U = 2.4 eV on Ni)", "program": "our DFT code", "known_error": "In our tests on 74 crystals, none a known magnet or with a U, 83 quadrupole couplings lay typically 10% from the measured ones, but small ones can be far off, and in four salts with nearly degenerate d orbitals Fe's Mössbauer splittings were mostly 1.6 to 3 times too large."}, "notes": ["The gradients are for atoms at rest. Vzz is the tensor's principal value of largest size. A coupling is the size of eQVzz/h, for the isotope's tabulated quadrupole moment Q (Stone, IAEA, INDC(NDS)-0833, 2021, and for Bi arXiv:2503.19488). A site's number counts its element's sites in the structure's order. The gradients are calculated with harder PAW data than usual, which can change the gradients at elements other than Bi by about a tenth.", "Spin–orbit coupling is left out, which can move the gradients at and beside Bi. In our tests it moved some heavy elements' by next to nothing, and Bi's in Bi₂Se₃ by over half.", "The gradients are those of the magnetic state, whose order, uneven filling of the orbitals or slight distortion can give a site a gradient or an asymmetry that the structure's symmetry forbids. Where it makes a site's atoms differ, the largest is given. An NQR line leaves out the hyperfine field of that order, which would split it.", "The remaining notes are on the crystal's structure and ground state.", "In our tests on oxides of divalent Mn or Ni, the gap in r²SCAN with a U was mostly too narrow, by up to 1.8 eV.", "r²SCAN+U can choose the wrong magnetic order, or give one to a crystal that really has none."], "caution": "Some of these results are doubtful; see the notes after them.", "structure": {"cell": {"a": 5.264, "c": 14.206}, "sites": [["Bi", "3a", 0, 0, 0], ["Ni", "3a", 0, 0, 0.2038], ["Ni", "3a", 0, 0, 0.7028], ["Sc", "3a", 0, 0, 0.4963], ["O", "9b", 0.0357, 0.6751, 0.7697], ["O", "9b", 0.0375, 0.3615, 0.2703]], "relaxed_in": "r²SCAN+U (U = 2.4 eV on Ni)", "starting_structure": "a calculated one from the Alexandria database"}, "values": {"sites": {"Bi": {"Vzz_1e21_V_per_m2": 7.09, "asymmetry": 0.0, "Vzz_axis": "along c", "isotope": "209Bi", "quadrupole_coupling_size_MHz": 72.4, "highest_NQR_line_MHz": 12.1}, "Ni1": {"Vzz_1e21_V_per_m2": -0.031, "asymmetry": 0.0, "isotope": "61Ni", "quadrupole_coupling_size_MHz": 0.123, "highest_NQR_line_MHz": 0.061}, "Ni2": {"Vzz_1e21_V_per_m2": 0.146, "asymmetry": 0.0, "isotope": "61Ni", "quadrupole_coupling_size_MHz": 0.572, "highest_NQR_line_MHz": 0.286}, "Sc": {"Vzz_1e21_V_per_m2": 1.76, "asymmetry": 0.0, "isotope": "45Sc", "quadrupole_coupling_size_MHz": 9.34, "highest_NQR_line_MHz": 2.0}, "O1": {"Vzz_1e21_V_per_m2": -6.03, "asymmetry": 0.82, "isotope": "17O", "quadrupole_coupling_size_MHz": 3.73, "highest_NQR_line_MHz": 1.02}, "O2": {"Vzz_1e21_V_per_m2": 9.73, "asymmetry": 0.66, "isotope": "17O", "quadrupole_coupling_size_MHz": 6.03, "highest_NQR_line_MHz": 1.69}}}, "ground_state": {"method": "r²SCAN+U", "program": "our DFT code", "energy_above_hull_meV_per_atom": 7, "magnetic_order": "ferrimagnetic"}, "notes_on_the_results": {"notes": ["By Löwdin's projections, Bi's p orbital along the axis of Vzz holds 0.57 electrons, and the two across it 0.57 each on average. These counts move charge from anions to cations, so they compare only between sites with like neighbours, and to about 0.03 electron. In our tests an imbalance of under 0.2 electron followed the gradient poorly.", "The gradient at Ni1 and Ni2 is less sure than the known error says. In our repeats of gradients over 0.3 × 10²¹ V/m² that passed our other checks, our DFT code's and VASP's sizes differed by over a quarter at 17 of 48 sites of Ni and 12 of 44 of Ir, against 4% of all others.", "Where the asymmetry is near 1, Vzz's sign and axis say little.", "The remaining notes are on the crystal's structure and ground state.", "Its opposed Ni moments are equal, as in an antiferromagnet, and it counts as ferrimagnetic only because no symmetry relates their sites."]}, "run_times": {"this_property": ["Our DFT code, r²SCAN+U single point with electric field gradients (10 atoms, 7×7×7 k-mesh, spin-polarised, 800 eV cutoff): 1.9 min on 4 vCPUs (AMD EPYC).", "Our DFT code, r²SCAN+U single point (10 atoms, 7×7×7 k-mesh, spin-polarised): 66 s on 4 vCPUs (AMD EPYC).", "Together these used 12 vCPU-minutes."]}}